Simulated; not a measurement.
{"material": "Mn₅Ge₃ on 3C-SiC(001)", "family": "contacts to silicon carbide", "design": {"semiconductor": "3C-SiC", "face": "(001)", "contact": "Mn5Ge3"}, "method": "Our DFT code. The contact is strained by up to 7% to fit the semiconductor's face, in up to eight orientations. For each, the learned potential PET-MAD searches where the two crystals end and how their outer atoms lie. Cells are ranked by its interface energy plus its energy for straining 1 nm of the contact. The lowest four, of those within 0.4 J/m² of the lowest, are relaxed in r²SCAN with PAW at 480 eV. Each alternates semiconductor and contact, with no vacuum and two interfaces, which are searched separately. Unless the face is polar, its barrier is the mean of the two. The electrostatic potential in the semiconductor's middle places the bulk's HSE06 band edges against r²SCAN's Fermi level, and the result is the mean over the cells. A cell's k-mesh is shifted to leave out the zone's centre and its other high-symmetry points, so that r²SCAN's narrow gap holds the Fermi level back less. VASP supplied the edges' small steps from the k-mesh to the true extrema, and the valence edge's rise by spin–orbit coupling.", "check_against_measurements": {"summary": "This method failed its comparison with measurements on such contacts. Against 8 published barriers of cleanly laid or reacted contacts on bare 6H-SiC, it was 0.39 eV off (root mean square), and 0.18 eV too high on average. Seven more, on oxygen-covered 3C-SiC, were 0.71 eV too low. Over all 15, the difference between two contacts was 0.51 eV off, which is worse than the 0.41 eV of predicting none, and had the right sign in only 12 of 23 pairs that differ by 0.2 eV or more. Most compounds, and interface energies, are unchecked. The calculated gaps are 0.11 to 0.14 eV under the measured ones in Hara's thesis (Kyoto University). So these values are this method's, and aren't known to be a real contact's.", "properties": {}}, "no_result": "2 of its 2 cells gave no result, as their electrons didn't reach self-consistency, their distances or energies were impossible, or their runs were lost.", "run_times": ["structure search with the learned potential PET-MAD, 2 runs (166 to 242 atoms): 818 to 1,216 s each on 16 vCPUs (AMD EPYC)."]}